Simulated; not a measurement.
{"formula": "CoFeS4", "space_group": "P2/m", "property": "magnetocrystalline anisotropy and orbital moments", "method": {"name": "r²SCAN with spin–orbit coupling, in the projected form, by second variation, summed by tetrahedra", "program": "dft", "known_error": "On 20 ferromagnetic metals in our tests, given their measured structures and orders, it had the measured easy direction for 16 and the anisotropy constant within a factor of two for 10, but another order can reverse its sign. r²SCAN has no unique form for spins that can tilt. On 60 random magnets with small cells, in the DFT code but with smearing, older PAW data and coarser k-meshes, the spin–orbit part in its multicollinear form, which we trust less, differed from the projected form's by a median of 21%, and had the other sign for 6. In the projected form, second variation came within 10% of self-consistent runs for 56 of the 58 of those that had both."}, "notes": ["The anisotropy is for 0 K, and includes the dipolar energy. We haven't tested the orbital moments against measurements.", "The remaining notes are on the crystal's structure and ground state.", "Without a U, r²SCAN can turn an insulating sulfide or selenide with moments into a metal, as r²SCAN did GaV₄S₈ in our tests, though most such metals had no gap in HSE06 either.", "r²SCAN can give a metal moments that are too large, or that the real one lacks, and can choose the wrong order."], "values": {"anisotropy_constant_MJ_per_m3": 0.098, "anisotropy_energy_meV_per_magnetic_atom": 0.051, "easy_axis": "[0.85 0 1]", "hard_axis": "b", "direction_is_clear_of_the_k_point_error": true, "spin_magnetisation_T": 0.14, "orbital_moments_μB": {"spins along [0.85 0 1]": {"Co": 0.046, "Fe": 0.002}, "spins along [1 0 −0.57]": {"Co": 0.03, "Fe": 0.009}}}, "structure": {"cell": {"a": 4.489, "b": 3.427, "c": 5.435, "beta": 90.82}, "sites": [["Co", "1a", 0, 0, 0], ["Fe", "1h", 0.5, 0.5, 0.5], ["S", "2m", 0.1984, 0, 0.384], ["S", "2n", 0.3114, 0.5, 0.8797]], "relaxed_in": "r²SCAN", "starting_structure": "a calculated one from the Open Quantum Materials Database"}, "ground_state": {"method": "r²SCAN", "program": "dft", "energy_above_hull_meV_per_atom": 18, "magnetic_order": "ferromagnetic"}, "notes_on_the_results": {"notes": ["Spin–orbit coupling is added to the collinear state by second variation. In r²SCAN the spin moments within atomic spheres are Co 1.10, Fe −0.09 μB.", "The easiest direction is [0.85 0 1]. Spins along [1 0 −0.57] cost 0.051 meV per magnetic atom more, and along b, the hardest, 0.067. The barrier between the first two is K = 0.098 MJ/m³, to within about 0.002 from the k-points and how they are summed.", "In meV per magnetic atom, the energy along [1 0 −0.57] less that along [0.85 0 1] is made of +0.052 from spin–orbit coupling in second variation with smearing, +0.000 from removing the smearing and −0.001 from the dipolar fields between the atoms (without a sample's shape). Half the change in each element's spin–orbit energy is Co +0.072, Fe −0.007, S −0.013. That splits what two elements cause together equally between them, and would add up to the first part if second order were exact.", "Orbital moments are means over a site's atoms, projected on orthogonalised (Löwdin) atomic orbitals, in second variation, and positive where parallel to the atom's spin.", "The anisotropy field 2|K|/M would be 1.76 T and the hardness 2.51, but no field, magnetic hardness or energy product is given as a value where μ₀M is under 0.2 T.", "The dipolar part is summed over the spin density of the run without spin–orbit coupling. It leaves out each atom's field on itself, taking an atom to be all the points that lie nearest to it.", "In its projected form, r²SCAN sees the spin density only along the direction that is being tested, so a tilt of the spins away from that direction has no exchange field.", "The finest k-mesh has 3,584 points. The directions' energies are summed on it by tetrahedra, which have no smearing but converge more slowly with the k-mesh. The density, the spin and orbital moments and the elements' shares have a Gaussian smearing of 0.1 eV. The PAW data and the cutoff, of 561 eV, are the defaults of the DFT code."]}, "run_times": {"this_property": ["r²SCAN single point (6 atoms, 448 k-points, spin-polarised): 28 s on 4 vCPUs (Intel Xeon).", "NumPy and SciPy, dipolar sum over the spin density: 4 s on 4 vCPUs (Intel Xeon).", "r²SCAN single point with force-theorem magnetic anisotropy, continued from the converged state (6 atoms, 448 k-points, 3,584-point k-mesh for the non-self-consistent bands, spin-polarised): 3.2 min on 4 vCPUs (Intel Xeon).", "Together these used 15 vCPU-minutes."]}}